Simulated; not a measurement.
{"formula": "Li4Cr3Ti2V3O16", "space_group": "P1", "property": "magnetic ground state among collinear orders", "method": {"name": "r²SCAN+U (U = 1 eV on Cr, 1.4 eV on Ti and 1 eV on V)", "program": "dft", "known_error": "On oxides and halides with a U in our tests, it told rightly whether a magnet has a net moment or is an antiferromagnet in 158 of 184, missed measured ordered moments by 0.3 μB on average, and gave an order to 10 of 11 that really have none. Its competing phases and elements may have used any of our builds. Put on one zero, their energies agreed within 0.13 meV per atom in nine of ten, but about one magnetic run in fifty ended in another state."}, "notes": ["The moments are spins alone, and a site's is that within a sphere whose radius is about 0.4 of its atom's shortest bond.", "A label such as Cr3 counts that element's sites, in the structure's order.", "In our tests on oxides, the gap in r²SCAN with a U missed measured ones by 0.5 eV on average, and was about as often too wide as too narrow.", "With a U, an order of the d orbitals can distort a crystal far more than it really does."], "caution": "Some of these results are doubtful; see the notes after them.", "values": {"magnetic_order": "antiferromagnetic", "kind_of_order_is_decided_in_this_method": false, "net_moment_μB_per_formula_unit": 0.0, "site_moments_μB": {"Cr3": [2.36, -2.36], "Cr2": [2.37, -2.37], "Cr1": [2.38, -2.38], "V1": [0.79, -0.79], "V2": [0.91, -0.91], "V3": [1.37, -1.37], "O6": [0.03, -0.03], "O12": [0.04, -0.04]}, "list_of_orders": [{"order": "the ground state's order (spins opposed in none of the V–V pairs at 2.72 Å, half of the Cr–V pairs at 2.80 Å, all at 2.82 Å, none at 2.98 Å, half at 3.00 Å, none of the V–V pairs at 5.00 Å and all at 5.02 Å)", "energy_meV_per_magnetic_atom": -9.1}, {"order": "spins opposed in none of the V–V pairs at 2.72 Å, half of the Cr–V pairs at 2.80 Å, all at 2.82 Å, none at 2.98 Å, half at 3.00 Å, all of the V–V pairs at 5.00 Å and all at 5.02 Å", "energy_meV_per_magnetic_atom": -8.9}, {"order": "spins opposed in none of the V–V pairs at 2.72 Å, half of the Cr–V pairs at 2.80 Å, all at 2.82 Å, all at 2.98 Å, half at 3.00 Å, none of the V–V pairs at 5.00 Å and none at 5.02 Å", "energy_meV_per_magnetic_atom": -6.9}, {"order": "parallel spins", "energy_meV_per_magnetic_atom": 0}, {"order": "Cr opposed to V (spins opposed in none of the V–V pairs at 2.72 Å, all of the Cr–V pairs at 2.80 Å, all at 2.82 Å, all at 2.98 Å, all at 3.00 Å, none of the V–V pairs at 5.00 Å and none at 5.02 Å)", "energy_meV_per_magnetic_atom": 0.5}, {"order": "spins opposed in all of the V–V pairs at 2.72 Å, half of the Cr–V pairs at 2.80 Å, half at 2.82 Å, all at 2.98 Å, all at 3.00 Å, all of the V–V pairs at 5.00 Å and half at 5.02 Å", "energy_meV_per_magnetic_atom": 51}]}, "structure": {"cell": {"a": 5.778, "b": 5.808, "c": 9.429, "alpha": 89.63, "beta": 89.33, "gamma": 60.4}, "sites": [["Li", "1a", 0, 0, 0], ["Li", "1a", 0.0023, 0.9992, 0.4987], ["Li", "1a", 0.3472, 0.3312, 0.0976], ["Li", "1a", 0.6786, 0.6669, 0.6008], ["Cr", "1a", 0.1778, 0.6571, 0.7807], ["Cr", "1a", 0.1787, 0.1702, 0.7813], ["Cr", "1a", 0.3481, 0.8303, 0.2804], ["Ti", "1a", 0.3325, 0.3395, 0.499], ["Ti", "1a", 0.6675, 0.6642, 0.9979], ["V", "1a", 0.6622, 0.1715, 0.7716], ["V", "1a", 0.8339, 0.8242, 0.2735], ["V", "1a", 0.8351, 0.3486, 0.2808], ["O", "1a", 0.0042, 0.9924, 0.1879], ["O", "1a", 0.0498, 0.4774, 0.6534], ["O", "1a", 0.1693, 0.1707, 0.3967], ["O", "1a", 0.1739, 0.6673, 0.3996], ["O", "1a", 0.3376, 0.8335, 0.8987], ["O", "1a", 0.362, 0.3219, 0.8888], ["O", "1a", 0.4928, 0.0377, 0.6521], ["O", "1a", 0.4943, 0.4767, 0.653], ["O", "1a", 0.5265, 0.5216, 0.1534], ["O", "1a", 0.5316, 0.9606, 0.1513], ["O", "1a", 0.6703, 0.1771, 0.3966], ["O", "1a", 0.6764, 0.6884, 0.3937], ["O", "1a", 0.8388, 0.8308, 0.8964], ["O", "1a", 0.8406, 0.3328, 0.8983], ["O", "1a", 0.9742, 0.5196, 0.1506], ["O", "1a", 0.9979, 0.0035, 0.687]], "relaxed_in": "r²SCAN+U (U = 1 eV on Cr, 1.4 eV on Ti and 1 eV on V)", "starting_structure": "a calculated one from the Materials Project"}, "ground_state": {"method": "r²SCAN+U", "program": "dft", "energy_above_hull_meV_per_atom": 20}, "notes_on_the_results": {"notes": ["By their coarse meshes of k-points, the list's energies can be several meV off.", "The crystal's relaxation began in space group Cm with 28 atoms in the primitive cell, and didn't keep that symmetry.", "The magnetic order is undecided, since the lowest states are too close to rank with confidence. One of them has a net moment of 1.0 μB per formula unit, and the values are for another. Spins are parallel out to 2.76 Å, and opposed in all of the Cr3–V2 pairs at 2.79 Å and in none of the Cr2–V1 pairs at 2.80 Å.", "This is the lowest state found from 57 collinear starts. The list's distances and energies, per Cr or V atom, are from rougher runs with fewer k-points, on the structure to which parallel spins first relaxed. With the two compared states relaxed and with the full k-points, this state lies 15.2 meV per Cr or V atom below parallel spins. The gap depends on the order: in r²SCAN+U and on the same k-points, another state, with a net moment of 1.0 μB per formula unit, has a gap that is 0.18 eV narrower. The list leaves out further states, from −6.8 up.", "Parallel spins gain 5.7 meV per Cr or V atom by a distortion that changes the crystal's symmetry, to which an opposed order led, and the comparison allows for that.", "The electrons with a U may settle in several states, and this is the lowest that a search found in this cell. The orbitals with a U have less symmetry than the starting structure, and the atoms were free to follow."]}}